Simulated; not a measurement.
{"formula": "YNiGe3", "space_group": "Cmmm", "property": "pair of antisites", "of": {"defect": "Ge and Ni on each other's sites", "charge": 0}, "method": {"name": "r²SCAN supercell, relaxed in a fixed cell", "program": "dft", "known_error": "It wasn't checked against measurement; in our tests larger cells changed it by up to 0.52 eV, and may change it by more where the two atoms aren't neighbours or leave their sites."}, "notes": ["Two nearby atoms of unlike elements, from among Ge, Ni and Y, were exchanged in a supercell of 90 atoms that repeats every 12.2 Å, and all atoms were relaxed in the fixed cell.", "An element's sites are numbered in the order in which the structure lists them."], "values": {"energy_to_exchange_two_nearby_atoms_eV": 1.72}, "structure": {"cell": {"a": 4.073, "b": 21.48, "c": 4.082}, "sites": [["Y", "4i", 0, 0.1685, 0], ["Ni", "4j", 0, 0.39, 0.5], ["Ge", "4i", 0, 0.4428, 0], ["Ge", "4j", 0, 0.0574, 0.5], ["Ge", "4j", 0, 0.2837, 0.5]], "relaxed_in": "r²SCAN", "starting_structure": "a calculated one from the Materials Project"}, "ground_state": {"method": "r²SCAN", "program": "dft", "energy_above_hull_meV_per_atom": 0, "magnetic_order": "none"}, "notes_on_the_results": {"notes": ["The cheapest pair that stays exchanged is Ge3–Ni (2.28 Å), whose exchange takes 1.72 eV.", "The mean distance to the atoms that were nearest to each site goes from 2.43 to 2.27 Å with Ni on Ge3's site (3 Ge) and from 2.32 to 2.50 Å with Ge on Ni's site (4 Ge and 1 Ni, which end at 2.21 to 2.57 Å).", "A learned potential (PET-OMat) gave DFT its first guesses, and found no other low minimum by pushing the atoms around this pair, leaving aside any in which it goes back. Also relaxed: Ge1–Ni (2.34 Å), 0.84 eV higher; Ge2–Ni (2.33 Å), 0.91 eV higher; Ni–Y (5.18 Å) from a pushed guess, 4.47 eV higher. Part of that comparison is only on the relaxation's coarser k-points. Ni–Y (3.15 Å) and Ge3–Y (3.21 Å) don't count, since on relaxing one of the two atoms goes back to its own site. Further pairs were relaxed only with that potential, which puts Ge1–Y (3.14 Å), Ge2–Y (3.14 Å) and Ge3–Y (3.06 Å) higher, though it can misrank them."]}, "run_times": {"this_property": ["The learned potential PET-OMat, relaxations of a supercell with an antisite pair, 2 runs (90 atoms): 55 s (8 defect positions) and 57 s (1 defect position) on 16 vCPUs (Intel Xeon).", "r²SCAN relaxation in a fixed cell, 8 runs (90 atoms, 3×3×3 k-mesh): from 95 s (4 steps) to 21 min (21 steps) on 16 vCPUs, summing to 57 min.", "r²SCAN single point, 14 runs (90 atoms): from 2.8 min to 13 min (both of those: 3×3×3 k-mesh, spin-polarised) on 16 vCPUs, summing to 1.7 h.", "r²SCAN single point, 2 runs (10 atoms): 17 s (243 k-points) and 19 s (810 k-points) on 4 vCPUs.", "Together these used 43 vCPU-hours.", "Its runs, timed or not, include those on the perfect crystal."]}}